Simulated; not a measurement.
{"material": "amorphous Ge₃₇Te₅₀Se₁₃", "nominal_atomic_percent": {"Ge": 37.0, "Se": 13.0, "Te": 50.0}, "how_its_cells_were_made": "A learned potential (a NEP) cooled 6 melts of about 100 atoms (starting temperature 1200 K) at 0.7 K/ps, under 0.3 GPa, and another, PET-MAD, annealed them. VASP, in r²SCAN+rVV10 without spin, then relaxed each glass's atoms and volume at 0 K. The melts were cooled under a load, which was chosen to bring six trial glasses near their measured densities. So fast a quench leaves more disorder than a real glass has, and the composition may really crystallise or unmix.", "cell": "Number 2 of 6. One cell's values scatter about the glass's.", "atoms_in_the_cell": {"Ge": 37, "Se": 13, "Te": 50}, "structure": {"method": "A learned potential's quench, last relaxed in r²SCAN+rVV10 by our DFT code.", "cubic_cell_side_angstrom": 14.809, "positions_angstrom": {"Ge": [[7.77, 1.58, 6.37], [9.13, 4.88, 14.7], [1.41, 9.94, 10.46], [5.76, 9.0, 4.85], [2.07, 12.97, 0.67], [3.45, 10.33, 2.3], [4.13, 7.42, 9.31], [6.29, 3.51, 2.12], [5.46, 3.91, 8.93], [8.34, 6.42, 9.93], [9.39, 13.29, 8.37], [13.16, 2.36, 11.37], [11.1, 9.67, 6.37], [13.73, 3.3, 7.78], [9.16, 9.26, 1.09], [12.99, 10.66, 0.24], [7.01, 12.5, 5.89], [1.4, 2.03, 10.66], [0.39, 14.4, 4.55], [13.48, 0.69, 7.17], [13.03, 8.22, 11.98], [3.01, 6.58, 3.44], [10.46, 13.82, 14.24], [12.95, 11.58, 3.51], [0.14, 4.97, 1.68], [5.89, 7.43, 1.18], [9.36, 10.42, 3.32], [14.49, 10.8, 7.38], [0.92, 5.85, 11.13], [4.7, 12.36, 8.73], [2.31, 2.89, 3.85], [2.96, 12.4, 12.16], [5.11, 13.6, 12.8], [9.48, 1.67, 9.85], [14.66, 5.18, 4.89], [5.0, 0.45, 3.6], [8.25, 13.6, 11.67]], "Se": [[14.33, 0.55, 10.3], [13.15, 5.44, 6.67], [13.38, 6.36, 10.62], [1.19, 10.87, 1.38], [1.14, 13.5, 13.35], [6.95, 9.28, 0.15], [12.07, 3.53, 9.59], [13.35, 8.97, 6.16], [14.02, 3.48, 3.31], [4.89, 5.87, 7.67], [2.08, 4.76, 5.52], [13.01, 0.46, 4.7], [12.43, 9.57, 2.44]], "Te": [[13.7, 10.5, 10.87], [11.11, 1.89, 12.91], [9.99, 5.54, 12.01], [1.6, 7.91, 8.8], [10.34, 10.95, 14.23], [8.71, 3.84, 5.23], [10.53, 14.32, 2.05], [0.41, 11.75, 4.82], [3.34, 7.98, 0.89], [10.14, 6.87, 1.34], [10.91, 12.11, 5.24], [3.16, 9.02, 4.93], [6.43, 6.77, 3.63], [4.3, 12.64, 6.14], [10.67, 13.21, 10.8], [4.64, 12.56, 0.46], [8.05, 0.18, 13.87], [8.9, 3.14, 2.6], [10.38, 8.26, 12.27], [14.29, 8.11, 14.24], [1.75, 0.22, 2.38], [13.09, 13.39, 1.61], [1.25, 4.09, 8.98], [0.22, 7.2, 3.19], [0.42, 3.34, 12.78], [7.29, 9.02, 6.99], [7.66, 14.71, 4.28], [2.56, 4.12, 1.35], [7.28, 14.8, 9.54], [6.4, 5.25, 14.63], [4.49, 3.91, 11.35], [4.85, 6.65, 11.7], [8.09, 3.92, 8.76], [2.04, 12.37, 9.57], [10.28, 0.94, 7.36], [1.37, 0.45, 6.75], [5.51, 9.64, 9.16], [6.73, 11.57, 12.09], [4.48, 1.87, 7.63], [3.67, 0.82, 10.18], [13.18, 5.21, 14.54], [5.03, 3.05, 4.58], [2.94, 9.77, 12.51], [5.2, 1.41, 1.05], [12.07, 2.58, 0.59], [12.53, 12.62, 7.66], [10.45, 9.46, 8.91], [9.51, 8.24, 4.88], [6.71, 11.12, 3.52], [10.44, 6.77, 8.31]]}}, "density": {"method": "The volume that VASP's r²SCAN+rVV10 gave after the learned potential's quench.", "known_error": "It was about 4% under the measured density in 32 chalcogenide glasses and films.", "g_per_cm3": 5.16}, "thermal_conductivity": {"method": "Calculated by the harmonic theory of Allen and Feldman, in r²SCAN+rVV10 without spin, by our plane-wave PAW DFT code. That relaxed the cell's atoms again at its volume, to 0.003 eV/Å, and found its force constants by perturbation theory, at 300 eV and Γ. They were interpolated to 4×4×4 wavevectors. The long-ranged forces of the Born charges are left out in this cell, where the filled and empty levels at that k-point, which may be a defect's, lie within 0.5 eV, and the levels there are smeared by 0.05 eV. A mode's diffusivity sums its couplings to the others by the heat flux, and we gave that sum's delta function a Gaussian's standard deviation of 0.32 meV, which is four spacings of the lower half of the modes. The modes have Bose–Einstein statistics, and the structure is frozen at every temperature. Anharmonicity, the long free paths of sound waves, any electrons' heat and a film's interfaces are left out.", "known_error": "It usually reads low, and it failed its check on changes. For about 35 chalcogenide glasses and films at room temperature, it gave a median of about 0.75 of the measured value, and 0.6 to 1.15 for eight in ten. Most bulk selenides read about 0.7, as did Ge₂Sb₂Te₅, the best-measured film, while one laboratory's films and two Te-rich glasses mostly read high. It followed the changes among bulk Ge–Ga–Se glasses, but among like tellurides it did worse than assuming none. Other temperatures are unchecked, and many such glasses soften or crystallise below 600 K.", "at_300_k_w_per_m_k": 0.138, "along_x_y_and_z_at_300_k_w_per_m_k": [0.136, 0.14, 0.139], "by_temperature_w_per_m_k": {"100 K": 0.13, "150 K": 0.135, "200 K": 0.137, "250 K": 0.138, "300 K": 0.138, "400 K": 0.139, "500 K": 0.139, "600 K": 0.139}}, "run_times": ["r²SCAN+rVV10 relaxation, perturbation theory and Allen–Feldman sums in our DFT code (100 atoms): 2,657 s on 16 vCPUs (AMD EPYC)."]}